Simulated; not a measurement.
{"step": "CH3C(C)CH* → CH3CC* + CH*", "face": "RuAl(100)", "about": "Part of a network of reactions for the thermal atomic layer deposition of RuAl on itself. The slab was cut from the crystal at rev-vdW-DF2's lattice (a = 2.993 Å), and is 8.8 Å thick, with its lowest 57% of atoms held and Al outermost. In rev-vdW-DF2 it had the lowest surface energy of 8 endings of 5 low-index faces that aren't polar, each in its smallest cell, at chemical potentials midway between those of the film's equilibria with its two neighbouring solids. In rev-vdW-DF2's tests of this slab with Cl, CO and an adatom, a finer k-mesh than the energies' moved an energy of adsorption by up to 0.02 eV (0.9%), a wider cell (where the site was the same) by 0.02 eV (0.9%), and more held layers by 0.02 eV (1.2%), where the percentages are of those energies' mean size.", "method": "Plane-wave PAW DFT in our DFT code. rev-vdW-DF2 made the structures and vibrations, from starts that learned potentials proposed, and r²SCAN+rVV10, optB88-vdW and RPBE are single points on those structures. optB88-vdW is close kin to rev-vdW-DF2, so their agreement shows little, and RPBE has no dispersion, so it binds large fragments too weakly. A star marks what is adsorbed. Each fragment is alone in its cell on a clean face, where a film that grows is crowded and rough. Energies are electronic, with no zero-point energy unless they say so. The slab is Al48Ru36, with its lowest 48 atoms held, in a cell of 1.07 nm² by 25 Å, with a dipole correction. Its k-mesh is 2×2 shifted for structures and 3×3 for energies, which are extrapolated from a Gaussian smearing of 0.2 eV. Each energy had a search for lower electronic states. rev-vdW-DF2's also tested for a magnet, and the other methods have spin only where it found one. Wavenumbers are with the slab held still, so by the reduced mass the stretch of a bond to one of its atoms is too low, by up to about half where that atom is much the lighter. Reactants and products are each at their lowest found, and apart, from runs that aren't among those timed here. Atoms count as bonded within 1.22 times the sum of their covalent radii plus 0.1 Å, and hollows of different stacking aren't told apart.", "search": "The learned potential PET-MAD began 18 scans and 40 guesses with the bonds half made, and refined the lowest, which it also tried at 24 other places. Another learned potential climbed from 32 copies of the lowest tops. DFT tried 2 of the lowest paths, and a lower one may exist. Moves between sites and conformers are taken to be faster than the step. One calculator jumped between all these structures, which is the likely cause of any warning on its trajectory's energy.", "known_errors": ["Against 15 barriers of small molecules on Ru, Rh, Ir and NiAl, derived from measurements (three are those of functionals that match molecular beams, one of them RPBE), the mean absolute error was 0.41 eV (46% of the mean size) in rev-vdW-DF2, 0.50 (55%) in r²SCAN+rVV10, 0.35 (39%) in optB88-vdW and 0.16 (18%) in RPBE. On average rev-vdW-DF2 put the 7 from the gas 0.56 eV (77%) too low, the 5 splittings on the surface 0.29 eV (31%) too low and the 3 recombinations 0.28 eV (22%) too high. In rev-vdW-DF2, 29 differences between them of over 0.2 eV (0.87 on average) were 58% off, and 86% had the right sign. So rev-vdW-DF2 missed our pass mark (0.2 eV and 25%, with differences under 50% off and 85% right in sign). RPBE met it. Trends between faces are barely tested. No measured case had a halogen, a precursor or a large ligand, or was on Mo or a silicide.", "A random 162 steps were searched again on PET-MAD alone, about three times as hard and from another seed. In rev-vdW-DF2 its top was over 0.1 eV lower (about 14% of a typical barrier) in 24, and that much higher in 11. Only 10 of the lower ones were converged saddles that lead to the products, and those were at most 0.5 eV lower.", "As a test of the program alone, VASP made r²SCAN+rVV10 single points on the same structures for 1099 steps of smaller fragments without spin. Its barriers differed from our DFT code's by a mean 0.004 eV (0.6% of their mean size), and by at most 0.03."], "outcome": "The top is a saddle that was converged on DFT's forces, with a negative curvature along its mode. DFT relaxations from its two sides gave the structures before and after it. Those could stop at 0.05 eV/Å, so either may be a shelf and no true minimum.", "top_above_the_reactants_eV": {"rev-vdW-DF2": 1.71, "r²SCAN+rVV10": 1.68, "optB88-vdW": 1.86, "RPBE": 1.83, "range": "0.18 eV, 10% of their mean size (0.18 eV without RPBE)"}, "reaction_energy_eV": {"rev-vdW-DF2": 0.97, "r²SCAN+rVV10": 0.99, "optB88-vdW": 1.03, "RPBE": 0.93, "range": "0.10 eV, 10% of their mean size (0.06 eV without RPBE)", "signs": "agree"}, "rates": {"about": "By transition-state theory, at kT/h over the highest in free energy of the top and the two sides, with no tunnelling, diffusion or count of equivalent paths. Where two fragments meet, a constant is per site, and is to be multiplied by both coverages. The adsorbate's atoms vibrate harmonically on a rigid slab, with imaginary modes and those under 50 cm⁻¹ raised to that, which understates the entropy of what is loosely bound.", "°C": [200, 300, 400], "forward": {"rev-vdW-DF2_zero_point_change_to_the_top_eV": -0.15, "rev-vdW-DF2_prefactor_over_the_top_at_300_°C_per_s": "1.9e+13", "log10_rate_constant_per_s": {"rev-vdW-DF2": [-3.4, -0.4, 1.7], "r²SCAN+rVV10": [-3.1, -0.2, 1.9], "optB88-vdW": [-5.0, -1.7, 0.6], "RPBE": [-4.7, -1.5, 0.8], "range": [1.9, 1.5, 1.3], "range_without_RPBE": [1.9, 1.5, 1.3]}}, "backward": {"rev-vdW-DF2_zero_point_change_to_the_top_eV": -0.02, "rev-vdW-DF2_prefactor_over_the_top_at_300_°C_per_s": "5.8e+12", "log10_rate_constant_per_s": {"rev-vdW-DF2": [5.0, 6.4, 7.4], "r²SCAN+rVV10": [5.5, 6.8, 7.7], "optB88-vdW": [4.1, 5.6, 6.7], "RPBE": [3.3, 5.0, 6.2], "range": [2.2, 1.8, 1.5], "range_without_RPBE": [1.4, 1.2, 1.0]}}}, "in_rev-vdW-DF2": {"apart": {"CH3C(C)CH*": "C to 2 Al and 1 Ru; C to 2 Al", "CH*": "C to 4 Al and 1 Ru", "CH3CC*": "C to 4 Al and 1 Ru; C to 1 Al"}, "along_the_path": {"before": {"eV_against_the_top_on_the_structures_mesh": -1.39, "parting_C2–C3_Å": 1.45, "bonded": "C to 4 Al and 1 Ru; C to 2 Al; C to 2 Al and 1 Ru"}, "top": {"eV_against_the_top_on_the_structures_mesh": 0.0, "parting_C2–C3_Å": 2.25, "bonded": "C to 4 Al and 1 Ru (×2); C to 2 Al"}, "after": {"eV_against_the_top_on_the_structures_mesh": -0.64, "parting_C2–C3_Å": 3.21, "bonded": "C to 4 Al and 1 Ru (×2); C to 2 Al"}}, "at_the_top": {"bonds_to_the_slab_Å": {"C1–Al(s)": [2.06, 2.21, 2.37, 2.39], "C1–Ru(s)": [2.16], "C2–Al(s)": [2.12, 2.4], "C3–Al(s)": [2.12, 2.14, 2.3, 2.34], "C3–Ru(s)": [2.18]}, "own_bonds_Å": {"C1–C2": 1.37, "C3–H4": 1.11, "C2–C5": 1.49, "C5–H6": 1.1, "C5–H7": 1.1, "C5–H8": 1.1}, "bader_charge_e": -3.35, "bader_charges_e": {"C1": -1.3, "C2": -0.56, "C3": -1.56, "H4": -0.0, "C5": 0.05, "H6": 0.01, "H7": 0.0, "H8": 0.01}, "work_function_eV": {"clean": 3.36, "with_it": 3.45}, "d_band_centre_of_the_bonded_atoms_when_clean_eV": -1.24, "largest_move_of_a_slab_atom_Å": 0.15, "wavenumbers_cm-1": "300i 98 104 147 226 235 290 312 378 468 480 562 805 897 965 1022 1344 1386 1419 1421 2861 2913 2964 3003", "structure_Å": "C1 0.00 0.00 0.84; C2 0.85 0.63 1.71; C3 1.75 2.50 0.85; H4 2.38 2.60 1.76; C5 0.76 0.80 3.19; H6 -0.23 1.18 3.50; H7 1.53 1.49 3.57; H8 0.91 -0.18 3.68; Ru(s) 0.19 -0.06 -1.32; Al(s) -1.86 -0.52 0.12; Al(s) -0.18 2.07 0.10; Al(s) 2.26 0.37 0.15; Al(s) 0.57 -2.15 0.01; Ru(s) 1.86 2.40 -1.33; Al(s) 1.39 4.46 0.08; Al(s) 3.91 2.81 0.00"}}, "run_times": ["a search for a fragment's poses with the learned potential PET-MAD (92 atoms): 595 s on 16 vCPUs (AMD EPYC).", "a search for a step's saddles with the learned potential PET-MAD (92 atoms): 522 s on 16 vCPUs (AMD EPYC).", "rev-vdW-DF2 search for a saddle and its ends in our DFT code, with the learned potential PET-MAD choosing the steps, 2 runs (92 atoms): 486 to 487 s each on 16 vCPUs (AMD EPYC).", "rev-vdW-DF2 relaxation of a slab in our DFT code (84 atoms): 28 s on 16 vCPUs (AMD EPYC).", "rev-vdW-DF2 single point on a slab in our DFT code, with a search for lower electronic states, 3 runs (84 to 92 atoms): 19 to 256 s each on 16 vCPUs (AMD EPYC).", "r²SCAN+rVV10 single point on a slab in our DFT code, with a search for lower electronic states, 2 runs (84 to 92 atoms): 89 to 159 s each on 16 vCPUs (AMD EPYC).", "optB88-vdW single point on a slab in our DFT code, with a search for lower electronic states, 2 runs (84 to 92 atoms): 42 to 67 s each on 16 vCPUs (AMD EPYC).", "RPBE single point on a slab in our DFT code, with a search for lower electronic states, 2 runs (84 to 92 atoms): 21 to 38 s each on 16 vCPUs (AMD EPYC).", "searches for saddles and their ends with a learned potential, and not DFT (92 atoms): 12 s on one shared H100.", "rev-vdW-DF2 force constants of an adsorbate by finite differences in our DFT code, 2 runs (92 atoms): 406 to 422 s each on 16 vCPUs (AMD EPYC)."]}